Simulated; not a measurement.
{"formula": "Rb6AuI3Br2", "space_group": "C2/m", "property": "Mössbauer parameters", "of": {"nucleus": "197Au"}, "method": {"name": "r²SCAN+rVV10", "program": "dft", "known_error": "Those of linear gold(I) were 11 to 38% too small, and those of square-planar gold(III) up to 1.9 mm/s off, most of all where the measured one is near zero."}, "notes": ["Spin–orbit coupling is left out, which can move the gradients at and beside Au and I. In our tests it moved some heavy elements' by next to nothing, and Bi's in Bi₂Se₃ by over half.", "The line was fitted to shifts from −1.47 to +2.45 mm/s, so one outside that range may be further off.", "The remaining notes are on the crystal's structure and ground state.", "In our tests on compounds of Rh, Ir, Pd, Pt or Au with oxygen or a halogen, the gap in r²SCAN+rVV10 was typically 30 to 50% narrower than HSE06's, which may itself be too wide.", "With spin–orbit coupling a gap in r²SCAN+rVV10 is usually too narrow, so it needn't be nearer the real one than the gap without."], "structure": {"cell": {"a": 21.8, "b": 5, "c": 10.011, "beta": 103.18}, "sites": [["Rb", "4i", 0.1635, 0, 0.0947], ["Rb", "4i", 0.1706, 0, 0.5742], ["Rb", "4i", 0.4955, 0, 0.758], ["Au", "2a", 0, 0, 0], ["I", "2c", 0, 0, 0.5], ["I", "4i", 0.334, 0, 0.1659], ["Br", "4i", 0.333, 0, 0.6656]], "relaxed_in": "r²SCAN+rVV10", "starting_structure": "a calculated one from the Alexandria database"}, "values": {"sites": {"Au": {"isomer_shift_mm_per_s": null, "quadrupole_splitting_mm_per_s": -0.19, "Vzz_1e21_V_per_m2": -1.77, "asymmetry": 0.25, "Vzz_axis": "at 58° to its shortest bond (to Rb)"}}}, "ground_state": {"method": "r²SCAN+rVV10", "program": "dft", "energy_above_hull_meV_per_atom": 25, "magnetic_order": "none"}, "notes_on_the_results": {"notes": ["The parameters are for atoms at rest. Velocities are for the γ ray of 77.3 keV. The splitting has the sign of eQVzz, for the ground level's tabulated quadrupole moment Q of +547 mb (Stone, IAEA, INDC(NDS)-0833, 2021).", "At Au the isomer shift comes out as +8.52 mm/s.", "By Löwdin's projections in the DFT code, Au's d orbitals hold 9.97 electrons, and dxy + dx²−y² − (dxz + dyz)/2 − dz² is 0.00, with z along the axis of Vzz. These counts move charge from anions to cations, so they compare only between sites with like neighbours, and to about 0.03 electron. A positive imbalance makes Vzz more positive, but uneven p orbitals, which aren't counted, often outweigh it.", "The isomer shift is against a source in Pt, from the density at the nucleus by a straight line that is fitted to the measured shifts of 12 sites. It misses those by nearly a fifth of their range, so the shift isn't given as a value."]}, "run_times": {"this_property": ["r²SCAN+rVV10 single point with electric field gradients (12 atoms, 80 k-points): 57 s on 4 vCPUs (Intel Xeon).", "r²SCAN+rVV10 single point (12 atoms, 80 k-points): 9 s on 16 vCPUs (AMD EPYC).", "Together these used 6.2 vCPU-minutes."]}}